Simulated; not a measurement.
{"formula": "Fe5Pt", "space_group": "Cmmm", "property": "electric field gradients and quadrupole couplings", "method": {"name": "r²SCAN", "program": "dft", "known_error": "These runs use the DFT code's usual PAW data, as the ground state did."}, "notes": ["The gradients are for atoms at rest. Vzz is the tensor's principal value of largest size. A site's number counts its element's sites in the structure's order.", "Spin–orbit coupling is left out, which can move the gradients at and beside Pt. In our tests it moved some heavy elements' by next to nothing, and Bi's in Bi₂Se₃ by over half.", "We haven't compared a gradient at Pt with measurement, so the known error doesn't cover it.", "The gradients are those of the magnetic state, whose order, uneven filling of the orbitals or slight distortion can give a site a gradient or an asymmetry that the structure's symmetry forbids. Where it makes a site's atoms differ, the largest is given.", "The remaining notes are on the crystal's structure and ground state.", "r²SCAN puts the magnetic metals Cr, Fe and Co too low in energy beside many of their compounds, so one that has been made can seem unstable, most of all where that element is among its competing phases.", "r²SCAN can give a metal moments that are too large, or that the real one lacks, and can choose the wrong order."], "caution": "Some of these results are doubtful; see the notes after them.", "values": {"sites": {"Fe1": {"Vzz_1e21_V_per_m2": 2.0, "asymmetry": 0.8}, "Fe2": {"Vzz_1e21_V_per_m2": -1.45, "asymmetry": 0.28}, "Fe3": {"Vzz_1e21_V_per_m2": -0.56, "asymmetry": 0.57}, "Pt": {"Vzz_1e21_V_per_m2": 12.5, "asymmetry": 0.22, "Vzz_axis": "along a"}}}, "structure": {"cell": {"a": 2.899, "b": 12.449, "c": 4.186}, "sites": [["Fe", "2a", 0, 0, 0], ["Fe", "4i", 0, 0.3319, 0], ["Fe", "4j", 0, 0.1719, 0.5], ["Pt", "2c", 0.5, 0, 0.5]], "relaxed_in": "r²SCAN", "starting_structure": "a calculated one from the Alexandria database"}, "ground_state": {"method": "r²SCAN", "program": "dft", "energy_above_hull_meV_per_atom": 27, "magnetic_order": "ferromagnetic"}, "notes_on_the_results": {"notes": ["By Löwdin's projections in the DFT code, Pt's d orbitals hold 9.00 electrons, and dxy + dx²−y² − (dxz + dyz)/2 − dz² is +0.04, with z along the axis of Vzz. These counts move charge from anions to cations, so they compare only between sites with like neighbours, and to about 0.03 electron. A positive imbalance makes Vzz more positive, but uneven p orbitals, which aren't counted, often outweigh it.", "The gradient at Pt is what is left of large parts that cancel.", "At Fe1, Fe2 and Fe3, a coarser mesh of k-points may change the gradient by up to a quarter, or by 0.04 × 10²¹ V/m² where it is small.", "Where the asymmetry is near 1, Vzz's sign and axis say little.", "The remaining notes are on the crystal's structure and ground state.", "The crystal lies 27 meV per atom above another structure of this formula, one from Alexandria in space group Cmmm too but with its atoms arranged differently."]}, "run_times": {"this_property": ["r²SCAN single point with electric field gradients (6 atoms, 5,390 k-points, spin-polarised): 1.9 min on 16 vCPUs (Intel Xeon).", "r²SCAN single point with electric field gradients on a coarser k-mesh as a check (6 atoms, 2,500 k-points, spin-polarised): 3.8 min on 4 vCPUs (Intel Xeon).", "r²SCAN single point (6 atoms, 1,120 k-points, spin-polarised): 94 s on 4 vCPUs (AMD EPYC).", "Together these used 53 vCPU-minutes."]}}